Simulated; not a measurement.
{"film": "amorphous In–Ga–Zn oxide (In:Ga:Zn = 1:4:1)", "defect": "an oxygen vacancy", "method": "Plane-wave PAW DFT in VASP 6.6.1, with the potentials In_d, Ga_d_GW, Zn, O and H, at 450 eV, in a periodic amorphous cell of about 72 metal atoms, made self-consistent at the one k-point (¼, ¼, ¼). Each run begins with a rough one in PBEsol, which in a charged cell gives a BRMIX warning, as it starts from neutral atoms. Every run is a single point at a structure that r²SCAN relaxed in our DFT code, in a cell that a learned potential had quenched. A defect's structure is a minimum from a search about one site. It needn't be the lowest there, nor its charge the stable one. The cell has one defect for about 100 O, and a uniform background cancels any charge. Its O are matched to the perfect film's by the least movement, which also names any vacant site, and a distance from the defect is from the nearest of that site and its H. r²SCAN and LAK are meta-GGAs, and HSE06 is a screened hybrid. A shift is a core electron's binding energy, as XPS sees it, less its element's mean in the perfect cell. An initial-state shift has no hole, and is that of the depth of r²SCAN's 1s level, for the metals too. A shift with the hole comes from the cost in total energy of taking an electron from one atom's O 1s, In 3d, Ga 2p or Zn 2p shell and out of the cell, while the valence electrons relax, without spin, and the atoms and the other core electrons are held. That cost less the 1s level's depth is set against its mean over eight O, or two atoms of that metal, drawn at random from the perfect cell, and the difference is added to the initial-state shift. A defect's cell is aligned with the perfect one on the levels of the half of the atoms that lie furthest from the defect. The atoms described are any hydroxyl's O, the nearest metal to any H on metal and, where electrons are trapped, the nearby metal or pair of metals whose spheres gain most s electrons in r²SCAN. Beside an H, those must also match the metals that hold the electrons in our DFT code. If that leaves no O or no metal, the most changed one is added, which is that within 4 Å whose 1s level the defect moves most, up or down. In, Ga and Zn count as bonded to O within 2.65, 2.35 and 2.5 Å, and to H within 2.45, 2.2 and 2.25, and H to O within 1.3.", "film's_making": "The film is modelled by 8 cubic, periodic and stoichiometric cells of 174 atoms, with no surface and no hydrogen of their own. A learned potential cooled each from a melt, at 10 K/ps from 1,900 to 700 K, at no pressure. r²SCAN relaxed the cells to zero pressure, though a cube keeps a shear stress of about 1 GPa, and aged them: it put a vacancy (neutral, and +2) or a proton at each O, or a hydride beside each metal atom, relaxed, undid that and relaxed again, and kept any form that was over 0.04 eV lower with no O–O or metal–metal bond. A wider search can still find lower ones. A sputtered or ALD film isn't made so, and its structure may differ.", "known_errors": "An initial-state shift can have the wrong sign beside a defect: in our first 450 or so defects, r²SCAN's hole added 0.4 to 1.0 eV at a hydroxyl, and took 0.3 to 1.0 eV from a metal with trapped electrons, 0.2 ± 0.1 from a hydride's metal and 0.1 ± 0.2 from an O beside a vacancy. Beside a charged defect that was alone, with no free carriers, the shifts would be roughly 0.2 eV higher for each positive charge and lower for each negative one, which can be 100% of them, and that isn't added. The few drawn atoms leave the zero of the shifts with a hole unsure by about 0.04 eV, or 8% of a shift of 0.5 eV. In five defects' cells, a cutoff of 600 eV or four k-points moved r²SCAN's shifts by at most 0.01 eV, or 2% of their mean size. Between gases, such shifts were within about 5% of those of PySCF with all electrons, though each metal had only two or three gases. No larger cell was tried, and no second code has repeated a film.", "lab_check": "Against hydroxyls' measured O 1s shifts in eight crystalline hydroxides and oxyhydroxides, r²SCAN's were 14% (0.16 eV) off on average, mostly too small, which passes our bar of 25%. LAK's and HSE06's were 12% off. In amorphous InGaZnO₄, ZnGa₂O₄ and ZnAl₂O₄, seven separations of O 1s from a metal's line, less the same in that metal's own oxide, were 92% (0.23 eV) off in r²SCAN, which misses that bar, though the sources themselves scatter by 0.1 to 0.3 eV. The shifts of metal–metal bonds in GaSe and InSe had the right sign and were 33% too small, but are too few for a test. No shift at a vacancy or a hydride was checked.", "series": "XPS shifts: oxygen vacancies in amorphous In–Ga–Zn oxide (In:Ga:Zn = 1:4:1)", "cell": {"name": "cell 5, site 136", "atoms_with_no_defect": "In12 Ga48 Zn12 O102", "side_Å": 12.86, "film's_density_g/cm³": 5.53}, "charge": "+2", "metals_about_the_vacant_site_in_the_perfect_film": "In2Ga", "atoms_within_4_Å_of_the_defect_or_described_below,_by_their_numbers_in_this_cell,_xyz_in_Å": "the vacant site: 0.00 0.00 0.00; In 11: 1.87 -0.11 1.36; O 83: 0.18 0.66 2.24; O 135: 2.20 -0.95 -0.53; O 77: -1.10 2.18 -0.61; O 102: -1.30 -2.20 -0.60; Ga 28: -0.76 -1.43 -2.14; In 4: -1.28 1.93 1.56; O 104: 0.76 -0.55 -2.85; Ga 41: 2.30 0.20 -2.00; O 114: -1.97 -0.06 -2.46; O 168: -2.95 0.77 1.15; Ga 38: -1.49 1.74 -2.32; O 142: -1.67 -1.51 2.57; O 93: 2.62 1.93 1.19; Ga 56: -0.19 -0.88 3.46; O 122: 2.46 2.03 -1.64; Zn 69: -0.24 -3.66 -0.08; O 134: 1.53 -1.45 3.01; Ga 21: -3.25 -0.94 1.86", "atoms": [{"line": "O 1s of atom 102", "is": "the most changed O within 4 Å", "neighbours_(and_how_many_O_each_metal_has)": "Ga at 1.81 Å (4 O), Zn at 1.88 Å (4 O), Zn at 2.05 Å (4 O)", "from_the_defect_Å": 2.63, "in_the_perfect_film": "Ga at 1.84 Å (4 O), Zn at 1.92 Å (4 O), In at 2.26 Å (5 O)", "moved_from_there_Å": 1.03, "initial-state_shift_in_r²SCAN_eV": -0.43, "of_which_the_change_from_the_perfect_film_eV": -0.61, "shift_with_the_hole_eV": {"r²SCAN": -0.44, "LAK": -0.44, "HSE06": -0.47}}, {"line": "In 3d of atom 4", "is": "the most changed metal within 4 Å", "neighbours": "O at 2.05, 2.08, 2.12, 2.19 and 2.26 Å; nearest metal Zn at 3.04 Å", "from_the_defect_Å": 2.79, "in_the_perfect_film": "O at 2.07, 2.09, 2.09, 2.14 and 2.17 Å; nearest metal Zn at 3.01 Å", "moved_from_there_Å": 0.69, "initial-state_shift_in_r²SCAN_eV": -0.06, "of_which_the_change_from_the_perfect_film_eV": 0.3, "shift_with_the_hole_eV": {"r²SCAN": -0.09, "LAK": -0.12, "HSE06": -0.08}}], "other_atoms_within_4_Å": {"columns": "the atom (and its neighbours), its distance from the defect in Å, its initial-state shift in r²SCAN, and the change in that from the perfect film, in eV", "rows": ["In 11 (5 O) 2.31 -0.04 -0.09", "O 83 (In2Ga, was InGa2) 2.34 -0.15 0.15", "O 135 (InGa2) 2.45 0.56 0.59", "O 77 (InGaZn) 2.52 -0.29 0.14", "Ga 28 (4 O) 2.68 0.32 0.16", "O 104 (Ga3) 3.00 0.47 0.12", "Ga 41 (4 O) 3.06 0.13 0.19", "O 114 (Ga3) 3.15 0.54 0.04", "O 168 (InGa2) 3.25 0.12 0.03", "Ga 38 (4 O) 3.26 0.04 0.13", "O 142 (InGa2) 3.41 -0.38 -0.07", "O 93 (In2Ga2, was InGa2) 3.46 0.42 0.04", "Ga 56 (5 O) 3.58 -0.41 0.05", "O 122 (InGa2Zn) 3.58 0.35 0.01", "Zn 69 (4 O) 3.67 -0.04 -0.20", "O 134 (InGa2) 3.68 -0.49 -0.14", "Ga 21 (4 O) 3.86 -0.58 -0.13"]}, "initial-state_shifts_in_r²SCAN_of_the_cell's_101_O": {"mean_change_from_the_perfect_film_of_the_11_within_4_Å_eV": 0.03, "greatest_eV": {"here": 1.11, "at_the_same_sites_in_the_perfect_film": 1.21}, "number_over_+0.8_eV": {"here": 3, "at_the_same_sites_in_the_perfect_film": 3}}, "rough_addition_to_the_shifts_beside_the_defect_if_it_were_alone,_with_no_background_or_free_carriers,_as_a_point_charge_in_the_film's_calculated_static_permittivity_eV": 0.44, "mean_seconds_for_one_hole_on_16_vCPUs,_with_the_last_two_starting_from_r²SCAN's_orbitals": {"the start in PBEsol": 342, "r²SCAN": 582, "LAK": 664, "HSE06": 3444}, "run_times": ["r²SCAN ground state, with core levels and field gradients, in VASP, 2 runs (173 to 174 atoms): 490 to 1,058 s each on 16 vCPUs (Intel Xeon).", "single points with a core hole in r²SCAN, then LAK, then HSE06, in VASP, 2 runs (173 atoms): 4,760 to 5,308 s each on 16 vCPUs (AMD EPYC, Intel Xeon).", "LAK ground state, with core levels and field gradients, in VASP (173 atoms): 1,410 s on 16 vCPUs (AMD EPYC).", "HSE06 ground state, with core levels and field gradients, in VASP (173 atoms): 3,153 s on 16 vCPUs (Intel Xeon)."]}